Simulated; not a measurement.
{"formula": "AlGeTe", "space_group": "R-3m", "property": "electronic permittivity and Born charges", "method": {"name": "HSE06 perturbation theory, with the ions held, on the structure from r²SCAN+rVV10", "program": "dft", "known_error": "In our tests of HSE06 on 19 crystals without moments, the electronic permittivity was typically 2% from the measured one, and at worst 35% too low."}, "notes": ["Those differ slightly, which adds to the error of any difference between the runs, and can by itself fail a check.", "The indices and the reflectance, at normal incidence, hold well below the gap and above the vibrations, and the polarisability is by Clausius and Mossotti's relation. A single permittivity is a mean over directions, and the single index and the reflectance follow from the mean electronic permittivity. The principal indices are listed lowest first, and the birefringence is their spread.", "Tensors have x along a and y in the plane of a and b, and a Born tensor is that of the atom at its site's listed position, with a row for each direction of the field.", "The structure's stability wasn't tested in HSE06.", "The values leave out spin–orbit coupling.", "The remaining notes are on the crystal's structure and ground state.", "Without spin–orbit coupling, a narrow gap in r²SCAN+rVV10 of a compound of Sb, Te, Hg or Tl can be too wide as well as too narrow."], "caution": "Some of these results are doubtful; see the notes after them.", "values": {"electronic_permittivity": 8.71, "refractive_index": 2.95, "principal_refractive_indices": [2.62, 3.104, 3.104], "birefringence": 0.484, "reflectance_below_the_gap": 0.244, "electronic_polarisability_Å3_per_formula_unit": 14.5, "electronic_permittivity_tensor": [[9.63, 0, 0], [0, 9.63, 0], [0, 0, 6.86]], "born_charges_e": [{"site": "Al", "mean": 1.84, "tensor": [[2.12, 0, 0], [0, 2.12, 0], [0, 0, 1.29]]}, {"site": "Ge", "mean": -0.14, "tensor": [[-0.02, 0, 0], [0, -0.02, 0], [0, 0, -0.39]]}, {"site": "Te", "mean": -1.7, "tensor": [[-2.1, 0, 0], [0, -2.1, 0], [0, 0, -0.91]]}]}, "structure": {"cell": {"a": 4.055, "c": 35.526}, "sites": [["Al", "6c", 0, 0, 0.2472], ["Ge", "6c", 0, 0, 0.1782], ["Te", "6c", 0, 0, 0.3839]], "relaxed_in": "r²SCAN+rVV10", "starting_structure": "a calculated one, made by putting other elements into a structure from the Materials Project or the Crystallography Open Database and relaxing it with the learned potential PET-OMat"}, "ground_state": {"method": "r²SCAN+rVV10", "program": "dft", "energy_above_hull_meV_per_atom": 0, "magnetic_order": "none"}, "notes_on_the_results": {"notes": ["The field's first k-mesh was too coarse, so HSE06's response is from a finer one.", "Where the gap without exact exchange is narrow or closed, as it is here, HSE06's electronic permittivity can be far off."]}, "run_times": {"this_property": ["HSE06 single point (6 atoms, 64 k-points): 11 s on 16 vCPUs (AMD EPYC).", "HSE06 DFPT permittivity and Born charges with their ground state (6 atoms, 64 k-points): 12 min on 16 vCPUs (AMD EPYC).", "r²SCAN DFPT permittivity and Born charges with their ground state (6 atoms, 64 k-points): 1.8 min on 4 vCPUs (AMD EPYC).", "r²SCAN DFPT permittivity and Born charges with their ground state (6 atoms, 128 k-points, 432-point k-mesh for the density and further k-points of its own for the field's response): 89 s on 4 vCPUs (AMD EPYC 9R45).", "HSE06 DFPT permittivity and Born charges with their ground state (6 atoms, 196 k-points, further k-points of its own for the field's response): 2.2 min on 32 vCPUs (AMD EPYC).", "Together these used 4.7 vCPU-hours."]}}